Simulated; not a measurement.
{"series": "Short-range repulsion between Ge and another atom", "what_changes": "the other atom's element", "about": "These values are gathered from the members' own records, and the series may have further members that aren't given here. A pair of members is compared in the methods that have both. The methods disagree on it if two put it in opposite orders, each by more than any stated margin, and it's otherwise too close to tell if one is within that margin. Signs are counted likewise. A percentage is null where the mean size is within the margin. Agreement between methods doesn't show that they're right.", "quantities": [{"quantity": "the closest approach at 10 eV, in Å", "methods_and_checks": [{"for": ["H", "He", "Li", "Be", "B", "C", "N", "O", "F", "Ne", "Na", "Mg", "Al", "Si", "P", "S", "Cl", "Ar", "K", "Ca", "Ti", "V", "Cr", "Mn", "Fe", "Co", "Ni", "Cu", "Zn", "Ga", "Ge", "As", "Se", "Br", "Kr", "Rb", "Sr", "Y", "Zr", "Nb", "Mo", "Ru", "Rh", "Pd", "Ag", "Cd", "In", "Sn", "Sb", "I", "Xe", "Cs", "Ba", "La", "Lu", "Hf", "Ta", "W", "Re", "Os", "Ir", "Pt", "Au", "Hg", "Tl", "Pb", "Bi"], "about": "All-electron calculations in PySCF, spin-unrestricted, with scalar relativity (spin-free X2C), Gaussian nuclei, density fitting and no spin–orbit coupling. The basis is Dyall's uncontracted all-electron triple-zeta one, to which we added even-tempered diffuse functions, and d and f functions in its gaps. It has no counterpoise correction. Of the functionals, r²SCAN is the main one, and only ωB97M-V has a term for dispersion. At each distance r²SCAN searched the spins and the numbers of filled σ, π, δ and φ orbitals, in the like double-zeta basis, with real orbitals and the symmetry C2v. It moved one electron at a time, tried the neighbouring distances' configurations and orbitals, and tried opposite spins on the two atoms. The other methods ranked up to twelve of its configurations within 2 eV of its lowest, in that basis. Its own lowest few and each of theirs were then run in the triple-zeta basis, where each method gives its lowest. They all start from r²SCAN's orbitals, so they can miss a state that it puts higher or lacks, as where Hartree–Fock would part the two spins further, or slide into another of the same symmetry. No solution's stability was tested, so one may be a saddle point, and too high. For each free atom, up to eight within 2 eV were run in every method. A d-block atom was also run from every high-spin filling of its s and d orbitals, and of their hybrids. Under about 100 eV, Hartree–Fock then made a like search of its own for the pair, and gives the lower of its two results. MP2 and CCSD(T) weren't run on that search's states. The turning point of a head-on collision with that energy in the centre-of-mass frame, by interpolating each method's energies. MP2 and CCSD(T) freeze the inner shells of heavy pairs. Hartree–Fock has no correlation, so it's also tallied apart. Pairs of noble gases missed our check against 26 curves of 14 pairs, which were fitted to the scattering of fast beams between 1954 and 1974, and mostly come from one review (Leonas, Sov. Phys. Usp. 15, 266 (1973)). At the middles of those curves, from 0.4 to 78 eV, r²SCAN's closest approach is off by a mean 5.4% (the mark was 5%, the signed mean is +3.7% and the worst 13%), CCSD(T)'s by 5.4% and the ZBL formula's by 9.7%. In its changes between pairs, of a mean 0.61 Å, r²SCAN is off by 21% (the mark was a third), with the right sign in 219 of the 222 over 0.1 Å. Other pairs are unchecked."}, {"for": ["Tc"], "about": "All-electron calculations in PySCF, spin-unrestricted, with scalar relativity (spin-free X2C), Gaussian nuclei, density fitting and no spin–orbit coupling. The basis is Dyall's uncontracted all-electron triple-zeta one, to which we added even-tempered diffuse functions, and d and f functions in its gaps. It has no counterpoise correction. Of the functionals, r²SCAN is the main one, and only ωB97M-V has a term for dispersion. At each distance r²SCAN searched the spins and the numbers of filled σ, π, δ and φ orbitals, in the like double-zeta basis, with real orbitals and the symmetry C2v. It moved one electron at a time, tried the neighbouring distances' configurations and orbitals, and tried opposite spins on the two atoms. The other methods ranked up to twelve of its configurations within 2 eV of its lowest, in that basis. Its own lowest few and each of theirs were then run in the triple-zeta basis, where each method gives its lowest. They all start from r²SCAN's orbitals, so they can miss a state that it puts higher or lacks, as where Hartree–Fock would part the two spins further, or slide into another of the same symmetry. No solution's stability was tested, so one may be a saddle point, and too high. For each free atom, up to eight within 2 eV were run in every method. A d-block atom was also run from every high-spin filling of its s and d orbitals, and of their hybrids. Under about 100 eV, Hartree–Fock then made a like search of its own for the pair, and gives the lower of its two results. MP2 and CCSD(T) weren't run on that search's states. Since r²SCAN doesn't keep Tc's d⁵s², every method, with MP2 and CCSD(T), was also run under about 15 eV from the free atoms' Hartree–Fock orbitals, with Tc in that state and any spins opposed, and gives its lowest result. The turning point of a head-on collision with that energy in the centre-of-mass frame, by interpolating each method's energies. MP2 and CCSD(T) freeze the inner shells of heavy pairs. Hartree–Fock has no correlation, so it's also tallied apart. Pairs of noble gases missed our check against 26 curves of 14 pairs, which were fitted to the scattering of fast beams between 1954 and 1974, and mostly come from one review (Leonas, Sov. Phys. Usp. 15, 266 (1973)). At the middles of those curves, from 0.4 to 78 eV, r²SCAN's closest approach is off by a mean 5.4% (the mark was 5%, the signed mean is +3.7% and the worst 13%), CCSD(T)'s by 5.4% and the ZBL formula's by 9.7%. In its changes between pairs, of a mean 0.61 Å, r²SCAN is off by 21% (the mark was a third), with the right sign in 219 of the 222 over 0.1 Å. Other pairs are unchecked."}], "members": [{"member": "H", "r²SCAN": 0.863, "LDA": 0.857, "PBE0": 0.867, "ωB97M-V": 0.864, "Hartree–Fock": 0.885, "MP2": 0.866, "CCSD(T)": 0.865}, {"member": "He", "r²SCAN": 1.048, "LDA": 1.036, "PBE0": 1.051, "ωB97M-V": 1.054, "Hartree–Fock": 1.06, "MP2": 1.052, "CCSD(T)": 1.053}, {"member": "Li", "r²SCAN": 1.196, "LDA": 1.172, "PBE0": 1.2, "ωB97M-V": 1.196, "Hartree–Fock": 1.242, "MP2": 1.204, "CCSD(T)": 1.201}, {"member": "Be", "r²SCAN": 1.254, "LDA": 1.239, "PBE0": 1.262, "ωB97M-V": 1.271, "Hartree–Fock": 1.298, "MP2": 1.267, "CCSD(T)": 1.275}, {"member": "B", "r²SCAN": 1.213, "LDA": 1.192, "PBE0": 1.219, "ωB97M-V": 1.223, "Hartree–Fock": 1.262, "MP2": 1.219, "CCSD(T)": 1.223}, {"member": "C", "r²SCAN": 1.167, "LDA": 1.143, "PBE0": 1.171, "ωB97M-V": 1.173, "Hartree–Fock": 1.224, "MP2": 1.165, "CCSD(T)": 1.17}, {"member": "N", "r²SCAN": 1.16, "LDA": 1.139, "PBE0": 1.162, "ωB97M-V": 1.163, "Hartree–Fock": 1.212, "MP2": 1.163, "CCSD(T)": 1.166}, {"member": "O", "r²SCAN": 1.131, "LDA": 1.113, "PBE0": 1.133, "ωB97M-V": 1.132, "Hartree–Fock": 1.165, "MP2": 1.127, "CCSD(T)": 1.133}, {"member": "F", "r²SCAN": 1.169, "LDA": 1.153, "PBE0": 1.17, "ωB97M-V": 1.171, "Hartree–Fock": 1.189, "MP2": 1.167, "CCSD(T)": 1.171}, {"member": "Ne", "r²SCAN": 1.333, "LDA": 1.32, "PBE0": 1.337, "ωB97M-V": 1.341, "Hartree–Fock": 1.344, "MP2": 1.34, "CCSD(T)": 1.34}, {"member": "Na", "r²SCAN": 1.441, "LDA": 1.424, "PBE0": 1.448, "ωB97M-V": 1.451, "Hartree–Fock": 1.476, "MP2": 1.447, "CCSD(T)": 1.449}, {"member": "Mg", "r²SCAN": 1.501, "LDA": 1.483, "PBE0": 1.509, "ωB97M-V": 1.517, "Hartree–Fock": 1.541, "MP2": 1.515, "CCSD(T)": 1.515}, {"member": "Al", "r²SCAN": 1.46, "LDA": 1.438, "PBE0": 1.468, "ωB97M-V": 1.47, "Hartree–Fock": 1.514, "MP2": 1.466, "CCSD(T)": 1.47}, {"member": "Si", "r²SCAN": 1.415, "LDA": 1.39, "PBE0": 1.421, "ωB97M-V": 1.421, "Hartree–Fock": 1.477, "MP2": 1.412, "CCSD(T)": 1.421}, {"member": "P", "r²SCAN": 1.405, "LDA": 1.383, "PBE0": 1.409, "ωB97M-V": 1.408, "Hartree–Fock": 1.458, "MP2": 1.407, "CCSD(T)": 1.413}, {"member": "S", "r²SCAN": 1.38, "LDA": 1.361, "PBE0": 1.383, "ωB97M-V": 1.381, "Hartree–Fock": 1.419, "MP2": 1.378, "CCSD(T)": 1.385}, {"member": "Cl", "r²SCAN": 1.431, "LDA": 1.412, "PBE0": 1.433, "ωB97M-V": 1.435, "Hartree–Fock": 1.465, "MP2": 1.431, "CCSD(T)": 1.437}, {"member": "Ar", "r²SCAN": 1.573, "LDA": 1.551, "PBE0": 1.577, "ωB97M-V": 1.583, "Hartree–Fock": 1.61, "MP2": 1.581, "CCSD(T)": 1.585}, {"member": "K", "r²SCAN": 1.601, "LDA": 1.574, "PBE0": 1.61, "ωB97M-V": 1.613, "Hartree–Fock": 1.68, "MP2": 1.621, "CCSD(T)": 1.625}, {"member": "Ca", "r²SCAN": 1.564, "LDA": 1.539, "PBE0": 1.581, "ωB97M-V": 1.59, "Hartree–Fock": 1.678, "MP2": 1.595, "CCSD(T)": 1.607}, {"member": "Ti", "r²SCAN": 1.501, "LDA": 1.464, "PBE0": 1.507, "ωB97M-V": 1.517, "Hartree–Fock": 1.6, "MP2": 1.513, "CCSD(T)": 1.517}, {"member": "V", "r²SCAN": 1.482, "LDA": 1.453, "PBE0": 1.492, "ωB97M-V": 1.496, "Hartree–Fock": 1.571, "MP2": 1.485, "CCSD(T)": 1.494}, {"member": "Cr", "r²SCAN": 1.483, "LDA": 1.452, "PBE0": 1.495, "ωB97M-V": 1.497, "Hartree–Fock": 1.565, "MP2": 1.506, "CCSD(T)": 1.492}, {"member": "Mn", "r²SCAN": 1.481, "LDA": 1.441, "PBE0": 1.497, "ωB97M-V": 1.505, "Hartree–Fock": 1.595, "MP2": 1.531, "CCSD(T)": 1.512}, {"member": "Fe", "r²SCAN": 1.444, "LDA": 1.408, "PBE0": 1.461, "ωB97M-V": 1.467, "Hartree–Fock": 1.555, "MP2": 1.461, "CCSD(T)": 1.467}, {"member": "Co", "r²SCAN": 1.424, "LDA": 1.385, "PBE0": 1.441, "ωB97M-V": 1.446, "Hartree–Fock": 1.544, "MP2": 1.374, "CCSD(T)": 1.435}, {"member": "Ni", "r²SCAN": 1.408, "LDA": 1.377, "PBE0": 1.42, "ωB97M-V": 1.424, "Hartree–Fock": 1.513, "MP2": 1.373, "CCSD(T)": 1.411}, {"member": "Cu", "r²SCAN": 1.433, "LDA": 1.417, "PBE0": 1.445, "ωB97M-V": 1.448, "Hartree–Fock": 1.478, "MP2": 1.436, "CCSD(T)": 1.442}, {"member": "Zn", "r²SCAN": 1.49, "LDA": 1.475, "PBE0": 1.502, "ωB97M-V": 1.509, "Hartree–Fock": 1.54, "MP2": 1.498, "CCSD(T)": 1.503}, {"member": "Ga", "r²SCAN": 1.485, "LDA": 1.464, "PBE0": 1.496, "ωB97M-V": 1.5, "Hartree–Fock": 1.545, "MP2": 1.486, "CCSD(T)": 1.494}, {"member": "Ge", "r²SCAN": 1.467, "LDA": 1.443, "PBE0": 1.475, "ωB97M-V": 1.479, "Hartree–Fock": 1.534, "MP2": 1.463, "CCSD(T)": 1.472}, {"member": "As", "r²SCAN": 1.475, "LDA": 1.452, "PBE0": 1.481, "ωB97M-V": 1.482, "Hartree–Fock": 1.532, "MP2": 1.476, "CCSD(T)": 1.482}, {"member": "Se", "r²SCAN": 1.467, "LDA": 1.446, "PBE0": 1.47, "ωB97M-V": 1.471, "Hartree–Fock": 1.508, "MP2": 1.463, "CCSD(T)": 1.47}, {"member": "Br", "r²SCAN": 1.532, "LDA": 1.511, "PBE0": 1.535, "ωB97M-V": 1.537, "Hartree–Fock": 1.569, "MP2": 1.529, "CCSD(T)": 1.537}, {"member": "Kr", "r²SCAN": 1.674, "LDA": 1.652, "PBE0": 1.678, "ωB97M-V": 1.685, "Hartree–Fock": 1.715, "MP2": 1.682, "CCSD(T)": 1.688}, {"member": "Rb", "r²SCAN": 1.7, "LDA": 1.674, "PBE0": 1.706, "ωB97M-V": 1.71, "Hartree–Fock": 1.773, "MP2": 1.713, "CCSD(T)": 1.72}, {"member": "Sr", "r²SCAN": 1.672, "LDA": 1.652, "PBE0": 1.684, "ωB97M-V": 1.694, "Hartree–Fock": 1.766, "MP2": 1.693, "CCSD(T)": 1.704}, {"member": "Y", "r²SCAN": 1.624, "LDA": 1.597, "PBE0": 1.629, "ωB97M-V": 1.637, "Hartree–Fock": 1.691, "MP2": 1.629, "CCSD(T)": 1.64}, {"member": "Zr", "r²SCAN": 1.603, "LDA": 1.569, "PBE0": 1.604, "ωB97M-V": 1.608, "Hartree–Fock": 1.667, "MP2": 1.598, "CCSD(T)": 1.611}, {"member": "Nb", "r²SCAN": 1.585, "LDA": 1.556, "PBE0": 1.589, "ωB97M-V": 1.59, "Hartree–Fock": 1.655, "MP2": 1.578, "CCSD(T)": 1.587}, {"member": "Mo", "r²SCAN": 1.58, "LDA": 1.55, "PBE0": 1.585, "ωB97M-V": 1.587, "Hartree–Fock": 1.66, "MP2": 1.578, "CCSD(T)": 1.584}, {"member": "Tc", "r²SCAN": 1.551, "LDA": 1.52, "PBE0": 1.552, "ωB97M-V": 1.556, "Hartree–Fock": 1.636, "MP2": 1.546, "CCSD(T)": 1.56}, {"member": "Ru", "r²SCAN": 1.525, "LDA": 1.491, "PBE0": 1.529, "ωB97M-V": 1.525, "Hartree–Fock": 1.603, "MP2": 1.501, "CCSD(T)": 1.526}, {"member": "Rh", "r²SCAN": 1.505, "LDA": 1.476, "PBE0": 1.51, "ωB97M-V": 1.511, "Hartree–Fock": 1.584, "MP2": 1.485, "CCSD(T)": 1.506}, {"member": "Pd", "r²SCAN": 1.522, "LDA": 1.502, "PBE0": 1.532, "ωB97M-V": 1.541, "Hartree–Fock": 1.574, "MP2": 1.514, "CCSD(T)": 1.524}, {"member": "Ag", "r²SCAN": 1.576, "LDA": 1.553, "PBE0": 1.585, "ωB97M-V": 1.589, "Hartree–Fock": 1.618, "MP2": 1.569, "CCSD(T)": 1.579}, {"member": "Cd", "r²SCAN": 1.626, "LDA": 1.608, "PBE0": 1.636, "ωB97M-V": 1.642, "Hartree–Fock": 1.675, "MP2": 1.629, "CCSD(T)": 1.635}, {"member": "In", "r²SCAN": 1.622, "LDA": 1.597, "PBE0": 1.63, "ωB97M-V": 1.634, "Hartree–Fock": 1.683, "MP2": 1.619, "CCSD(T)": 1.628}, {"member": "Sn", "r²SCAN": 1.606, "LDA": 1.578, "PBE0": 1.612, "ωB97M-V": 1.616, "Hartree–Fock": 1.675, "MP2": 1.597, "CCSD(T)": 1.609}, {"member": "Sb", "r²SCAN": 1.616, "LDA": 1.589, "PBE0": 1.62, "ωB97M-V": 1.622, "Hartree–Fock": 1.674, "MP2": 1.614, "CCSD(T)": 1.622}, {"member": "I", "r²SCAN": 1.675, "LDA": 1.651, "PBE0": 1.677, "ωB97M-V": 1.68, "Hartree–Fock": 1.719, "MP2": 1.67, "CCSD(T)": 1.68}, {"member": "Xe", "r²SCAN": 1.798, "LDA": 1.773, "PBE0": 1.802, "ωB97M-V": 1.809, "Hartree–Fock": 1.847, "MP2": 1.802, "CCSD(T)": 1.81}, {"member": "Cs", "r²SCAN": 1.793, "LDA": 1.768, "PBE0": 1.799, "ωB97M-V": 1.804, "Hartree–Fock": 1.869, "MP2": 1.805, "CCSD(T)": 1.812}, {"member": "Ba", "r²SCAN": 1.738, "LDA": 1.719, "PBE0": 1.748, "ωB97M-V": 1.758, "Hartree–Fock": 1.824, "MP2": 1.758, "CCSD(T)": 1.768}, {"member": "La", "r²SCAN": 1.698, "LDA": 1.667, "PBE0": 1.701, "ωB97M-V": 1.704, "Hartree–Fock": 1.776, "MP2": 1.704, "CCSD(T)": 1.717}, {"member": "Lu", "r²SCAN": 1.623, "LDA": 1.601, "PBE0": 1.634, "ωB97M-V": 1.641, "Hartree–Fock": 1.691, "MP2": 1.622, "CCSD(T)": 1.638}, {"member": "Hf", "r²SCAN": 1.612, "LDA": 1.581, "PBE0": 1.618, "ωB97M-V": 1.621, "Hartree–Fock": 1.681, "MP2": 1.605, "CCSD(T)": 1.618}, {"member": "Ta", "r²SCAN": 1.598, "LDA": 1.577, "PBE0": 1.607, "ωB97M-V": 1.617, "Hartree–Fock": 1.665, "MP2": 1.595, "CCSD(T)": 1.61}, {"member": "W", "r²SCAN": 1.596, "LDA": 1.569, "PBE0": 1.602, "ωB97M-V": 1.605, "Hartree–Fock": 1.672, "MP2": 1.59, "CCSD(T)": 1.599}, {"member": "Re", "r²SCAN": 1.59, "LDA": 1.564, "PBE0": 1.598, "ωB97M-V": 1.612, "Hartree–Fock": 1.675, "MP2": 1.589, "CCSD(T)": 1.603}, {"member": "Os", "r²SCAN": 1.563, "LDA": 1.537, "PBE0": 1.569, "ωB97M-V": 1.575, "Hartree–Fock": 1.638, "MP2": 1.554, "CCSD(T)": 1.571}, {"member": "Ir", "r²SCAN": 1.543, "LDA": 1.515, "PBE0": 1.547, "ωB97M-V": 1.551, "Hartree–Fock": 1.613, "MP2": 1.531, "CCSD(T)": 1.548}, {"member": "Pt", "r²SCAN": 1.535, "LDA": 1.513, "PBE0": 1.542, "ωB97M-V": 1.546, "Hartree–Fock": 1.594, "MP2": 1.526, "CCSD(T)": 1.538}, {"member": "Au", "r²SCAN": 1.587, "LDA": 1.568, "PBE0": 1.596, "ωB97M-V": 1.601, "Hartree–Fock": 1.64, "MP2": 1.585, "CCSD(T)": 1.595}, {"member": "Hg", "r²SCAN": 1.662, "LDA": 1.643, "PBE0": 1.67, "ωB97M-V": 1.675, "Hartree–Fock": 1.706, "MP2": 1.663, "CCSD(T)": 1.674}, {"member": "Tl", "r²SCAN": 1.663, "LDA": 1.639, "PBE0": 1.67, "ωB97M-V": 1.674, "Hartree–Fock": 1.722, "MP2": 1.659, "CCSD(T)": 1.67}, {"member": "Pb", "r²SCAN": 1.655, "LDA": 1.625, "PBE0": 1.659, "ωB97M-V": 1.662, "Hartree–Fock": 1.723, "MP2": 1.644, "CCSD(T)": 1.656}, {"member": "Bi", "r²SCAN": 1.669, "LDA": 1.639, "PBE0": 1.671, "ωB97M-V": 1.673, "Hartree–Fock": 1.728, "MP2": 1.664, "CCSD(T)": 1.673}], "agreement": {"margin": 0.005, "all methods but Hartree–Fock": {"on_each_member's_sign": {"agree": 68, "disagree": 0}, "on_each_pair's_order": {"agree": 2144, "disagree": 35, "too_close_to_tell": 99}}, "all methods": {"on_each_member's_sign": {"agree": 68, "disagree": 0}, "on_each_pair's_order": {"agree": 2076, "disagree": 93, "too_close_to_tell": 109}}, "LDA against r²SCAN": {"on_each_member's_sign": {"agree": 68, "disagree": 0}, "on_each_pair's_order": {"agree": 2201, "disagree": 3, "too_close_to_tell": 74}, "mean_difference": -0.0241, "mean_absolute_difference_as_percent_of_the_mean_size": 1.6, "mean_absolute_difference_in_changes_between_members_as_percent_of_their_mean_size": 3.8}, "PBE0 against r²SCAN": {"on_each_member's_sign": {"agree": 68, "disagree": 0}, "on_each_pair's_order": {"agree": 2213, "disagree": 1, "too_close_to_tell": 64}, "mean_difference": 0.00672, "mean_absolute_difference_as_percent_of_the_mean_size": 0.4, "mean_absolute_difference_in_changes_between_members_as_percent_of_their_mean_size": 2.3}, "ωB97M-V against r²SCAN": {"on_each_member's_sign": {"agree": 68, "disagree": 0}, "on_each_pair's_order": {"agree": 2197, "disagree": 3, "too_close_to_tell": 78}, "mean_difference": 0.0107, "mean_absolute_difference_as_percent_of_the_mean_size": 0.7, "mean_absolute_difference_in_changes_between_members_as_percent_of_their_mean_size": 3.9}, "MP2 against r²SCAN": {"on_each_member's_sign": {"agree": 68, "disagree": 0}, "on_each_pair's_order": {"agree": 2174, "disagree": 21, "too_close_to_tell": 83}, "mean_difference": 0.000971, "mean_absolute_difference_as_percent_of_the_mean_size": 0.6, "mean_absolute_difference_in_changes_between_members_as_percent_of_their_mean_size": 7.4}, "CCSD(T) against r²SCAN": {"on_each_member's_sign": {"agree": 68, "disagree": 0}, "on_each_pair's_order": {"agree": 2199, "disagree": 9, "too_close_to_tell": 70}, "mean_difference": 0.0099, "mean_absolute_difference_as_percent_of_the_mean_size": 0.7, "mean_absolute_difference_in_changes_between_members_as_percent_of_their_mean_size": 4.5}, "Hartree–Fock against r²SCAN": {"on_each_member's_sign": {"agree": 68, "disagree": 0}, "on_each_pair's_order": {"agree": 2123, "disagree": 58, "too_close_to_tell": 97}, "mean_difference": 0.062, "mean_absolute_difference_as_percent_of_the_mean_size": 4.1, "mean_absolute_difference_in_changes_between_members_as_percent_of_their_mean_size": 14.2}}}, {"quantity": "the closest approach at 100 eV, in Å", "methods_and_checks": [{"for": ["H", "He", "Li", "Be", "B", "C", "N", "O", "F", "Ne", "Na", "Mg", "Al", "Si", "P", "S", "Cl", "Ar", "K", "Ca", "Ti", "V", "Cr", "Mn", "Fe", "Co", "Ni", "Cu", "Zn", "Ga", "Ge", "As", "Se", "Br", "Kr", "Rb", "Sr", "Y", "Zr", "Nb", "Mo", "Ru", "Rh", "Pd", "Ag", "Cd", "In", "Sn", "Sb", "I", "Xe", "Cs", "Ba", "La", "Lu", "Hf", "Ta", "W", "Re", "Os", "Ir", "Pt", "Au", "Hg", "Tl", "Pb", "Bi"], "about": "All-electron calculations in PySCF, spin-unrestricted, with scalar relativity (spin-free X2C), Gaussian nuclei, density fitting and no spin–orbit coupling. The basis is Dyall's uncontracted all-electron triple-zeta one, to which we added even-tempered diffuse functions, and d and f functions in its gaps. It has no counterpoise correction. Of the functionals, r²SCAN is the main one, and only ωB97M-V has a term for dispersion. At each distance r²SCAN searched the spins and the numbers of filled σ, π, δ and φ orbitals, in the like double-zeta basis, with real orbitals and the symmetry C2v. It moved one electron at a time, tried the neighbouring distances' configurations and orbitals, and tried opposite spins on the two atoms. The other methods ranked up to twelve of its configurations within 2 eV of its lowest, in that basis. Its own lowest few and each of theirs were then run in the triple-zeta basis, where each method gives its lowest. They all start from r²SCAN's orbitals, so they can miss a state that it puts higher or lacks, as where Hartree–Fock would part the two spins further, or slide into another of the same symmetry. No solution's stability was tested, so one may be a saddle point, and too high. For each free atom, up to eight within 2 eV were run in every method. A d-block atom was also run from every high-spin filling of its s and d orbitals, and of their hybrids. Under about 100 eV, Hartree–Fock then made a like search of its own for the pair, and gives the lower of its two results. MP2 and CCSD(T) weren't run on that search's states. The turning point of a head-on collision with that energy in the centre-of-mass frame, by interpolating each method's energies. MP2 and CCSD(T) freeze the inner shells of heavy pairs. Hartree–Fock has no correlation, so it's also tallied apart. Pairs of noble gases missed our check against 26 curves of 14 pairs, which were fitted to the scattering of fast beams between 1954 and 1974, and mostly come from one review (Leonas, Sov. Phys. Usp. 15, 266 (1973)). At the middles of those curves, from 0.4 to 78 eV, r²SCAN's closest approach is off by a mean 5.4% (the mark was 5%, the signed mean is +3.7% and the worst 13%), CCSD(T)'s by 5.4% and the ZBL formula's by 9.7%. In its changes between pairs, of a mean 0.61 Å, r²SCAN is off by 21% (the mark was a third), with the right sign in 219 of the 222 over 0.1 Å. Other pairs are unchecked."}, {"for": ["Tc"], "about": "All-electron calculations in PySCF, spin-unrestricted, with scalar relativity (spin-free X2C), Gaussian nuclei, density fitting and no spin–orbit coupling. The basis is Dyall's uncontracted all-electron triple-zeta one, to which we added even-tempered diffuse functions, and d and f functions in its gaps. It has no counterpoise correction. Of the functionals, r²SCAN is the main one, and only ωB97M-V has a term for dispersion. At each distance r²SCAN searched the spins and the numbers of filled σ, π, δ and φ orbitals, in the like double-zeta basis, with real orbitals and the symmetry C2v. It moved one electron at a time, tried the neighbouring distances' configurations and orbitals, and tried opposite spins on the two atoms. The other methods ranked up to twelve of its configurations within 2 eV of its lowest, in that basis. Its own lowest few and each of theirs were then run in the triple-zeta basis, where each method gives its lowest. They all start from r²SCAN's orbitals, so they can miss a state that it puts higher or lacks, as where Hartree–Fock would part the two spins further, or slide into another of the same symmetry. No solution's stability was tested, so one may be a saddle point, and too high. For each free atom, up to eight within 2 eV were run in every method. A d-block atom was also run from every high-spin filling of its s and d orbitals, and of their hybrids. Under about 100 eV, Hartree–Fock then made a like search of its own for the pair, and gives the lower of its two results. MP2 and CCSD(T) weren't run on that search's states. Since r²SCAN doesn't keep Tc's d⁵s², every method, with MP2 and CCSD(T), was also run under about 15 eV from the free atoms' Hartree–Fock orbitals, with Tc in that state and any spins opposed, and gives its lowest result. The turning point of a head-on collision with that energy in the centre-of-mass frame, by interpolating each method's energies. MP2 and CCSD(T) freeze the inner shells of heavy pairs. Hartree–Fock has no correlation, so it's also tallied apart. Pairs of noble gases missed our check against 26 curves of 14 pairs, which were fitted to the scattering of fast beams between 1954 and 1974, and mostly come from one review (Leonas, Sov. Phys. Usp. 15, 266 (1973)). At the middles of those curves, from 0.4 to 78 eV, r²SCAN's closest approach is off by a mean 5.4% (the mark was 5%, the signed mean is +3.7% and the worst 13%), CCSD(T)'s by 5.4% and the ZBL formula's by 9.7%. In its changes between pairs, of a mean 0.61 Å, r²SCAN is off by 21% (the mark was a third), with the right sign in 219 of the 222 over 0.1 Å. Other pairs are unchecked."}], "members": [{"member": "H", "r²SCAN": 0.444, "LDA": 0.444, "PBE0": 0.444, "ωB97M-V": 0.444, "Hartree–Fock": 0.444, "MP2": 0.444, "CCSD(T)": 0.443}, {"member": "He", "r²SCAN": 0.579, "LDA": 0.577, "PBE0": 0.579, "ωB97M-V": 0.58, "Hartree–Fock": 0.582, "MP2": 0.579, "CCSD(T)": 0.58}, {"member": "Li", "r²SCAN": 0.653, "LDA": 0.65, "PBE0": 0.654, "ωB97M-V": 0.654, "Hartree–Fock": 0.658, "MP2": 0.654, "CCSD(T)": 0.654}, {"member": "Be", "r²SCAN": 0.698, "LDA": 0.694, "PBE0": 0.699, "ωB97M-V": 0.699, "Hartree–Fock": 0.703, "MP2": 0.699, "CCSD(T)": 0.699}, {"member": "B", "r²SCAN": 0.726, "LDA": 0.722, "PBE0": 0.727, "ωB97M-V": 0.727, "Hartree–Fock": 0.732, "MP2": 0.726, "CCSD(T)": 0.727}, {"member": "C", "r²SCAN": 0.746, "LDA": 0.741, "PBE0": 0.746, "ωB97M-V": 0.747, "Hartree–Fock": 0.753, "MP2": 0.745, "CCSD(T)": 0.747}, {"member": "N", "r²SCAN": 0.779, "LDA": 0.774, "PBE0": 0.78, "ωB97M-V": 0.78, "Hartree–Fock": 0.788, "MP2": 0.779, "CCSD(T)": 0.781}, {"member": "O", "r²SCAN": 0.805, "LDA": 0.799, "PBE0": 0.805, "ωB97M-V": 0.806, "Hartree–Fock": 0.813, "MP2": 0.804, "CCSD(T)": 0.806}, {"member": "F", "r²SCAN": 0.83, "LDA": 0.824, "PBE0": 0.83, "ωB97M-V": 0.83, "Hartree–Fock": 0.836, "MP2": 0.829, "CCSD(T)": 0.831}, {"member": "Ne", "r²SCAN": 0.862, "LDA": 0.858, "PBE0": 0.862, "ωB97M-V": 0.863, "Hartree–Fock": 0.865, "MP2": 0.862, "CCSD(T)": 0.863}, {"member": "Na", "r²SCAN": 0.88, "LDA": 0.876, "PBE0": 0.881, "ωB97M-V": 0.881, "Hartree–Fock": 0.884, "MP2": 0.881, "CCSD(T)": 0.881}, {"member": "Mg", "r²SCAN": 0.896, "LDA": 0.892, "PBE0": 0.897, "ωB97M-V": 0.898, "Hartree–Fock": 0.9, "MP2": 0.897, "CCSD(T)": 0.897}, {"member": "Al", "r²SCAN": 0.904, "LDA": 0.9, "PBE0": 0.905, "ωB97M-V": 0.905, "Hartree–Fock": 0.909, "MP2": 0.904, "CCSD(T)": 0.905}, {"member": "Si", "r²SCAN": 0.909, "LDA": 0.905, "PBE0": 0.91, "ωB97M-V": 0.911, "Hartree–Fock": 0.916, "MP2": 0.909, "CCSD(T)": 0.91}, {"member": "P", "r²SCAN": 0.927, "LDA": 0.922, "PBE0": 0.927, "ωB97M-V": 0.928, "Hartree–Fock": 0.934, "MP2": 0.927, "CCSD(T)": 0.928}, {"member": "S", "r²SCAN": 0.942, "LDA": 0.937, "PBE0": 0.943, "ωB97M-V": 0.943, "Hartree–Fock": 0.95, "MP2": 0.942, "CCSD(T)": 0.943}, {"member": "Cl", "r²SCAN": 0.967, "LDA": 0.961, "PBE0": 0.968, "ωB97M-V": 0.968, "Hartree–Fock": 0.975, "MP2": 0.967, "CCSD(T)": 0.968}, {"member": "Ar", "r²SCAN": 0.999, "LDA": 0.994, "PBE0": 1.0, "ωB97M-V": 1.002, "Hartree–Fock": 1.008, "MP2": 1.0, "CCSD(T)": 1.002}, {"member": "K", "r²SCAN": 1.011, "LDA": 1.005, "PBE0": 1.012, "ωB97M-V": 1.014, "Hartree–Fock": 1.024, "MP2": 1.014, "CCSD(T)": 1.015}, {"member": "Ca", "r²SCAN": 1.012, "LDA": 1.006, "PBE0": 1.014, "ωB97M-V": 1.016, "Hartree–Fock": 1.028, "MP2": 1.015, "CCSD(T)": 1.018}, {"member": "Ti", "r²SCAN": 1.003, "LDA": 0.995, "PBE0": 1.004, "ωB97M-V": 1.005, "Hartree–Fock": 1.018, "MP2": 1.004, "CCSD(T)": 1.006}, {"member": "V", "r²SCAN": 1.0, "LDA": 0.993, "PBE0": 1.002, "ωB97M-V": 1.002, "Hartree–Fock": 1.015, "MP2": 1.002, "CCSD(T)": 1.004}, {"member": "Cr", "r²SCAN": 1.001, "LDA": 0.993, "PBE0": 1.002, "ωB97M-V": 1.002, "Hartree–Fock": 1.018, "MP2": 0.996, "CCSD(T)": 1.002}, {"member": "Mn", "r²SCAN": 0.997, "LDA": 0.989, "PBE0": 0.999, "ωB97M-V": 1.0, "Hartree–Fock": 1.018, "MP2": 0.999, "CCSD(T)": 1.003}, {"member": "Fe", "r²SCAN": 0.993, "LDA": 0.985, "PBE0": 0.995, "ωB97M-V": 0.996, "Hartree–Fock": 1.009, "MP2": 0.994, "CCSD(T)": 0.996}, {"member": "Co", "r²SCAN": 0.99, "LDA": 0.985, "PBE0": 0.992, "ωB97M-V": 0.993, "Hartree–Fock": 1.003, "MP2": 0.991, "CCSD(T)": 0.993}, {"member": "Ni", "r²SCAN": 0.99, "LDA": 0.986, "PBE0": 0.992, "ωB97M-V": 0.993, "Hartree–Fock": 0.999, "MP2": 0.989, "CCSD(T)": 0.991}, {"member": "Cu", "r²SCAN": 0.994, "LDA": 0.991, "PBE0": 0.995, "ωB97M-V": 0.996, "Hartree–Fock": 0.998, "MP2": 0.994, "CCSD(T)": 0.994}, {"member": "Zn", "r²SCAN": 1.003, "LDA": 1.0, "PBE0": 1.004, "ωB97M-V": 1.005, "Hartree–Fock": 1.006, "MP2": 1.003, "CCSD(T)": 1.003}, {"member": "Ga", "r²SCAN": 1.004, "LDA": 1.001, "PBE0": 1.006, "ωB97M-V": 1.006, "Hartree–Fock": 1.009, "MP2": 1.004, "CCSD(T)": 1.004}, {"member": "Ge", "r²SCAN": 1.004, "LDA": 1.0, "PBE0": 1.005, "ωB97M-V": 1.006, "Hartree–Fock": 1.01, "MP2": 1.003, "CCSD(T)": 1.004}, {"member": "As", "r²SCAN": 1.017, "LDA": 1.012, "PBE0": 1.018, "ωB97M-V": 1.018, "Hartree–Fock": 1.023, "MP2": 1.016, "CCSD(T)": 1.017}, {"member": "Se", "r²SCAN": 1.029, "LDA": 1.024, "PBE0": 1.03, "ωB97M-V": 1.03, "Hartree–Fock": 1.035, "MP2": 1.027, "CCSD(T)": 1.029}, {"member": "Br", "r²SCAN": 1.051, "LDA": 1.045, "PBE0": 1.051, "ωB97M-V": 1.052, "Hartree–Fock": 1.057, "MP2": 1.049, "CCSD(T)": 1.051}, {"member": "Kr", "r²SCAN": 1.08, "LDA": 1.075, "PBE0": 1.081, "ωB97M-V": 1.083, "Hartree–Fock": 1.088, "MP2": 1.081, "CCSD(T)": 1.083}, {"member": "Rb", "r²SCAN": 1.093, "LDA": 1.087, "PBE0": 1.094, "ωB97M-V": 1.095, "Hartree–Fock": 1.103, "MP2": 1.094, "CCSD(T)": 1.095}, {"member": "Sr", "r²SCAN": 1.096, "LDA": 1.091, "PBE0": 1.098, "ωB97M-V": 1.099, "Hartree–Fock": 1.109, "MP2": 1.098, "CCSD(T)": 1.1}, {"member": "Y", "r²SCAN": 1.095, "LDA": 1.09, "PBE0": 1.096, "ωB97M-V": 1.098, "Hartree–Fock": 1.107, "MP2": 1.096, "CCSD(T)": 1.099}, {"member": "Zr", "r²SCAN": 1.093, "LDA": 1.087, "PBE0": 1.093, "ωB97M-V": 1.095, "Hartree–Fock": 1.105, "MP2": 1.092, "CCSD(T)": 1.096}, {"member": "Nb", "r²SCAN": 1.093, "LDA": 1.086, "PBE0": 1.094, "ωB97M-V": 1.094, "Hartree–Fock": 1.105, "MP2": 1.091, "CCSD(T)": 1.094}, {"member": "Mo", "r²SCAN": 1.094, "LDA": 1.086, "PBE0": 1.094, "ωB97M-V": 1.094, "Hartree–Fock": 1.109, "MP2": 1.091, "CCSD(T)": 1.094}, {"member": "Tc", "r²SCAN": 1.09, "LDA": 1.083, "PBE0": 1.091, "ωB97M-V": 1.091, "Hartree–Fock": 1.105, "MP2": 1.089, "CCSD(T)": 1.092}, {"member": "Ru", "r²SCAN": 1.091, "LDA": 1.083, "PBE0": 1.092, "ωB97M-V": 1.092, "Hartree–Fock": 1.104, "MP2": 1.089, "CCSD(T)": 1.092}, {"member": "Rh", "r²SCAN": 1.095, "LDA": 1.088, "PBE0": 1.096, "ωB97M-V": 1.096, "Hartree–Fock": 1.106, "MP2": 1.092, "CCSD(T)": 1.095}, {"member": "Pd", "r²SCAN": 1.101, "LDA": 1.096, "PBE0": 1.102, "ωB97M-V": 1.104, "Hartree–Fock": 1.108, "MP2": 1.1, "CCSD(T)": 1.102}, {"member": "Ag", "r²SCAN": 1.109, "LDA": 1.105, "PBE0": 1.11, "ωB97M-V": 1.111, "Hartree–Fock": 1.115, "MP2": 1.108, "CCSD(T)": 1.11}, {"member": "Cd", "r²SCAN": 1.118, "LDA": 1.114, "PBE0": 1.119, "ωB97M-V": 1.12, "Hartree–Fock": 1.124, "MP2": 1.117, "CCSD(T)": 1.119}, {"member": "In", "r²SCAN": 1.118, "LDA": 1.113, "PBE0": 1.119, "ωB97M-V": 1.12, "Hartree–Fock": 1.125, "MP2": 1.117, "CCSD(T)": 1.119}, {"member": "Sn", "r²SCAN": 1.116, "LDA": 1.111, "PBE0": 1.117, "ωB97M-V": 1.118, "Hartree–Fock": 1.124, "MP2": 1.115, "CCSD(T)": 1.117}, {"member": "Sb", "r²SCAN": 1.125, "LDA": 1.12, "PBE0": 1.126, "ωB97M-V": 1.127, "Hartree–Fock": 1.134, "MP2": 1.125, "CCSD(T)": 1.126}, {"member": "I", "r²SCAN": 1.151, "LDA": 1.145, "PBE0": 1.151, "ωB97M-V": 1.153, "Hartree–Fock": 1.159, "MP2": 1.15, "CCSD(T)": 1.152}, {"member": "Xe", "r²SCAN": 1.174, "LDA": 1.167, "PBE0": 1.174, "ωB97M-V": 1.176, "Hartree–Fock": 1.183, "MP2": 1.173, "CCSD(T)": 1.175}, {"member": "Cs", "r²SCAN": 1.18, "LDA": 1.173, "PBE0": 1.181, "ωB97M-V": 1.182, "Hartree–Fock": 1.192, "MP2": 1.18, "CCSD(T)": 1.182}, {"member": "Ba", "r²SCAN": 1.177, "LDA": 1.171, "PBE0": 1.179, "ωB97M-V": 1.181, "Hartree–Fock": 1.191, "MP2": 1.181, "CCSD(T)": 1.183}, {"member": "La", "r²SCAN": 1.172, "LDA": 1.164, "PBE0": 1.173, "ωB97M-V": 1.174, "Hartree–Fock": 1.188, "MP2": 1.176, "CCSD(T)": 1.178}, {"member": "Lu", "r²SCAN": 1.12, "LDA": 1.116, "PBE0": 1.122, "ωB97M-V": 1.123, "Hartree–Fock": 1.13, "MP2": 1.12, "CCSD(T)": 1.122}, {"member": "Hf", "r²SCAN": 1.121, "LDA": 1.116, "PBE0": 1.123, "ωB97M-V": 1.125, "Hartree–Fock": 1.131, "MP2": 1.12, "CCSD(T)": 1.124}, {"member": "Ta", "r²SCAN": 1.121, "LDA": 1.116, "PBE0": 1.123, "ωB97M-V": 1.124, "Hartree–Fock": 1.131, "MP2": 1.12, "CCSD(T)": 1.123}, {"member": "W", "r²SCAN": 1.125, "LDA": 1.119, "PBE0": 1.126, "ωB97M-V": 1.127, "Hartree–Fock": 1.138, "MP2": 1.123, "CCSD(T)": 1.126}, {"member": "Re", "r²SCAN": 1.127, "LDA": 1.12, "PBE0": 1.128, "ωB97M-V": 1.129, "Hartree–Fock": 1.141, "MP2": 1.125, "CCSD(T)": 1.128}, {"member": "Os", "r²SCAN": 1.126, "LDA": 1.119, "PBE0": 1.127, "ωB97M-V": 1.128, "Hartree–Fock": 1.139, "MP2": 1.123, "CCSD(T)": 1.127}, {"member": "Ir", "r²SCAN": 1.131, "LDA": 1.124, "PBE0": 1.132, "ωB97M-V": 1.133, "Hartree–Fock": 1.143, "MP2": 1.132, "CCSD(T)": 1.135}, {"member": "Pt", "r²SCAN": 1.139, "LDA": 1.133, "PBE0": 1.14, "ωB97M-V": 1.141, "Hartree–Fock": 1.148, "MP2": 1.139, "CCSD(T)": 1.141}, {"member": "Au", "r²SCAN": 1.151, "LDA": 1.146, "PBE0": 1.152, "ωB97M-V": 1.153, "Hartree–Fock": 1.157, "MP2": 1.151, "CCSD(T)": 1.153}, {"member": "Hg", "r²SCAN": 1.163, "LDA": 1.159, "PBE0": 1.164, "ωB97M-V": 1.165, "Hartree–Fock": 1.169, "MP2": 1.164, "CCSD(T)": 1.165}, {"member": "Tl", "r²SCAN": 1.166, "LDA": 1.161, "PBE0": 1.167, "ωB97M-V": 1.167, "Hartree–Fock": 1.173, "MP2": 1.165, "CCSD(T)": 1.167}, {"member": "Pb", "r²SCAN": 1.166, "LDA": 1.16, "PBE0": 1.167, "ωB97M-V": 1.167, "Hartree–Fock": 1.174, "MP2": 1.165, "CCSD(T)": 1.167}, {"member": "Bi", "r²SCAN": 1.176, "LDA": 1.17, "PBE0": 1.177, "ωB97M-V": 1.177, "Hartree–Fock": 1.185, "MP2": 1.175, "CCSD(T)": 1.177}], "agreement": {"margin": 0.005, "all methods but Hartree–Fock": {"on_each_member's_sign": {"agree": 68, "disagree": 0}, "on_each_pair's_order": {"agree": 2133, "disagree": 0, "too_close_to_tell": 145}}, "all methods": {"on_each_member's_sign": {"agree": 68, "disagree": 0}, "on_each_pair's_order": {"agree": 2116, "disagree": 10, "too_close_to_tell": 152}}, "LDA against r²SCAN": {"on_each_member's_sign": {"agree": 68, "disagree": 0}, "on_each_pair's_order": {"agree": 2143, "disagree": 0, "too_close_to_tell": 135}, "mean_difference": -0.00535, "mean_absolute_difference_as_percent_of_the_mean_size": 0.5, "mean_absolute_difference_in_changes_between_members_as_percent_of_their_mean_size": 1.1}, "PBE0 against r²SCAN": {"on_each_member's_sign": {"agree": 68, "disagree": 0}, "on_each_pair's_order": {"agree": 2157, "disagree": 0, "too_close_to_tell": 121}, "mean_difference": 0.001, "mean_absolute_difference_as_percent_of_the_mean_size": 0.1, "mean_absolute_difference_in_changes_between_members_as_percent_of_their_mean_size": 0.4}, "ωB97M-V against r²SCAN": {"on_each_member's_sign": {"agree": 68, "disagree": 0}, "on_each_pair's_order": {"agree": 2157, "disagree": 0, "too_close_to_tell": 121}, "mean_difference": 0.00182, "mean_absolute_difference_as_percent_of_the_mean_size": 0.2, "mean_absolute_difference_in_changes_between_members_as_percent_of_their_mean_size": 0.6}, "MP2 against r²SCAN": {"on_each_member's_sign": {"agree": 68, "disagree": 0}, "on_each_pair's_order": {"agree": 2149, "disagree": 0, "too_close_to_tell": 129}, "mean_difference": -0.000191, "mean_absolute_difference_as_percent_of_the_mean_size": 0.1, "mean_absolute_difference_in_changes_between_members_as_percent_of_their_mean_size": 1.1}, "CCSD(T) against r²SCAN": {"on_each_member's_sign": {"agree": 68, "disagree": 0}, "on_each_pair's_order": {"agree": 2153, "disagree": 0, "too_close_to_tell": 125}, "mean_difference": 0.00169, "mean_absolute_difference_as_percent_of_the_mean_size": 0.2, "mean_absolute_difference_in_changes_between_members_as_percent_of_their_mean_size": 1.0}, "Hartree–Fock against r²SCAN": {"on_each_member's_sign": {"agree": 68, "disagree": 0}, "on_each_pair's_order": {"agree": 2137, "disagree": 3, "too_close_to_tell": 138}, "mean_difference": 0.00919, "mean_absolute_difference_as_percent_of_the_mean_size": 0.9, "mean_absolute_difference_in_changes_between_members_as_percent_of_their_mean_size": 2.9}}}, {"quantity": "the closest approach at 100 eV less the ZBL formula's, in % of that", "methods_and_checks": [{"for": ["H", "He", "Li", "Be", "B", "C", "N", "O", "F", "Ne", "Na", "Mg", "Al", "Si", "P", "S", "Cl", "Ar", "K", "Ca", "Ti", "V", "Cr", "Mn", "Fe", "Co", "Ni", "Cu", "Zn", "Ga", "Ge", "As", "Se", "Br", "Kr", "Rb", "Sr", "Y", "Zr", "Nb", "Mo", "Ru", "Rh", "Pd", "Ag", "Cd", "In", "Sn", "Sb", "I", "Xe", "Cs", "Ba", "La", "Lu", "Hf", "Ta", "W", "Re", "Os", "Ir", "Pt", "Au", "Hg", "Tl", "Pb", "Bi"], "about": "All-electron calculations in PySCF, spin-unrestricted, with scalar relativity (spin-free X2C), Gaussian nuclei, density fitting and no spin–orbit coupling. The basis is Dyall's uncontracted all-electron triple-zeta one, to which we added even-tempered diffuse functions, and d and f functions in its gaps. It has no counterpoise correction. Of the functionals, r²SCAN is the main one, and only ωB97M-V has a term for dispersion. At each distance r²SCAN searched the spins and the numbers of filled σ, π, δ and φ orbitals, in the like double-zeta basis, with real orbitals and the symmetry C2v. It moved one electron at a time, tried the neighbouring distances' configurations and orbitals, and tried opposite spins on the two atoms. The other methods ranked up to twelve of its configurations within 2 eV of its lowest, in that basis. Its own lowest few and each of theirs were then run in the triple-zeta basis, where each method gives its lowest. They all start from r²SCAN's orbitals, so they can miss a state that it puts higher or lacks, as where Hartree–Fock would part the two spins further, or slide into another of the same symmetry. No solution's stability was tested, so one may be a saddle point, and too high. For each free atom, up to eight within 2 eV were run in every method. A d-block atom was also run from every high-spin filling of its s and d orbitals, and of their hybrids. Under about 100 eV, Hartree–Fock then made a like search of its own for the pair, and gives the lower of its two results. MP2 and CCSD(T) weren't run on that search's states. The turning point of a head-on collision with that energy in the centre-of-mass frame, by interpolating each method's energies. MP2 and CCSD(T) freeze the inner shells of heavy pairs. Hartree–Fock has no correlation, so it's also tallied apart. Pairs of noble gases missed our check against 26 curves of 14 pairs, which were fitted to the scattering of fast beams between 1954 and 1974, and mostly come from one review (Leonas, Sov. Phys. Usp. 15, 266 (1973)). At the middles of those curves, from 0.4 to 78 eV, r²SCAN's closest approach is off by a mean 5.4% (the mark was 5%, the signed mean is +3.7% and the worst 13%), CCSD(T)'s by 5.4% and the ZBL formula's by 9.7%. In its changes between pairs, of a mean 0.61 Å, r²SCAN is off by 21% (the mark was a third), with the right sign in 219 of the 222 over 0.1 Å. Other pairs are unchecked."}, {"for": ["Tc"], "about": "All-electron calculations in PySCF, spin-unrestricted, with scalar relativity (spin-free X2C), Gaussian nuclei, density fitting and no spin–orbit coupling. The basis is Dyall's uncontracted all-electron triple-zeta one, to which we added even-tempered diffuse functions, and d and f functions in its gaps. It has no counterpoise correction. Of the functionals, r²SCAN is the main one, and only ωB97M-V has a term for dispersion. At each distance r²SCAN searched the spins and the numbers of filled σ, π, δ and φ orbitals, in the like double-zeta basis, with real orbitals and the symmetry C2v. It moved one electron at a time, tried the neighbouring distances' configurations and orbitals, and tried opposite spins on the two atoms. The other methods ranked up to twelve of its configurations within 2 eV of its lowest, in that basis. Its own lowest few and each of theirs were then run in the triple-zeta basis, where each method gives its lowest. They all start from r²SCAN's orbitals, so they can miss a state that it puts higher or lacks, as where Hartree–Fock would part the two spins further, or slide into another of the same symmetry. No solution's stability was tested, so one may be a saddle point, and too high. For each free atom, up to eight within 2 eV were run in every method. A d-block atom was also run from every high-spin filling of its s and d orbitals, and of their hybrids. Under about 100 eV, Hartree–Fock then made a like search of its own for the pair, and gives the lower of its two results. MP2 and CCSD(T) weren't run on that search's states. Since r²SCAN doesn't keep Tc's d⁵s², every method, with MP2 and CCSD(T), was also run under about 15 eV from the free atoms' Hartree–Fock orbitals, with Tc in that state and any spins opposed, and gives its lowest result. The turning point of a head-on collision with that energy in the centre-of-mass frame, by interpolating each method's energies. MP2 and CCSD(T) freeze the inner shells of heavy pairs. Hartree–Fock has no correlation, so it's also tallied apart. Pairs of noble gases missed our check against 26 curves of 14 pairs, which were fitted to the scattering of fast beams between 1954 and 1974, and mostly come from one review (Leonas, Sov. Phys. Usp. 15, 266 (1973)). At the middles of those curves, from 0.4 to 78 eV, r²SCAN's closest approach is off by a mean 5.4% (the mark was 5%, the signed mean is +3.7% and the worst 13%), CCSD(T)'s by 5.4% and the ZBL formula's by 9.7%. In its changes between pairs, of a mean 0.61 Å, r²SCAN is off by 21% (the mark was a third), with the right sign in 219 of the 222 over 0.1 Å. Other pairs are unchecked."}], "members": [{"member": "H", "r²SCAN": -9.9, "LDA": -10.0, "PBE0": -9.9, "ωB97M-V": -9.9, "Hartree–Fock": -9.8, "MP2": -9.9, "CCSD(T)": -10.0}, {"member": "He", "r²SCAN": -5.4, "LDA": -5.8, "PBE0": -5.3, "ωB97M-V": -5.2, "Hartree–Fock": -4.8, "MP2": -5.3, "CCSD(T)": -5.2}, {"member": "Li", "r²SCAN": -4.7, "LDA": -5.1, "PBE0": -4.6, "ωB97M-V": -4.6, "Hartree–Fock": -3.9, "MP2": -4.6, "CCSD(T)": -4.5}, {"member": "Be", "r²SCAN": -5.4, "LDA": -5.9, "PBE0": -5.3, "ωB97M-V": -5.3, "Hartree–Fock": -4.7, "MP2": -5.4, "CCSD(T)": -5.3}, {"member": "B", "r²SCAN": -6.9, "LDA": -7.4, "PBE0": -6.8, "ωB97M-V": -6.7, "Hartree–Fock": -6.1, "MP2": -6.8, "CCSD(T)": -6.7}, {"member": "C", "r²SCAN": -8.3, "LDA": -8.9, "PBE0": -8.2, "ωB97M-V": -8.2, "Hartree–Fock": -7.4, "MP2": -8.4, "CCSD(T)": -8.2}, {"member": "N", "r²SCAN": -7.4, "LDA": -8.1, "PBE0": -7.4, "ωB97M-V": -7.3, "Hartree–Fock": -6.4, "MP2": -7.4, "CCSD(T)": -7.3}, {"member": "O", "r²SCAN": -7.1, "LDA": -7.8, "PBE0": -7.1, "ωB97M-V": -7.0, "Hartree–Fock": -6.2, "MP2": -7.2, "CCSD(T)": -7.0}, {"member": "F", "r²SCAN": -6.6, "LDA": -7.2, "PBE0": -6.6, "ωB97M-V": -6.5, "Hartree–Fock": -5.9, "MP2": -6.6, "CCSD(T)": -6.5}, {"member": "Ne", "r²SCAN": -5.0, "LDA": -5.4, "PBE0": -5.0, "ωB97M-V": -4.9, "Hartree–Fock": -4.7, "MP2": -4.9, "CCSD(T)": -4.9}, {"member": "Na", "r²SCAN": -4.8, "LDA": -5.2, "PBE0": -4.7, "ωB97M-V": -4.7, "Hartree–Fock": -4.4, "MP2": -4.7, "CCSD(T)": -4.7}, {"member": "Mg", "r²SCAN": -4.7, "LDA": -5.1, "PBE0": -4.6, "ωB97M-V": -4.5, "Hartree–Fock": -4.3, "MP2": -4.6, "CCSD(T)": -4.6}, {"member": "Al", "r²SCAN": -5.3, "LDA": -5.7, "PBE0": -5.2, "ωB97M-V": -5.1, "Hartree–Fock": -4.8, "MP2": -5.3, "CCSD(T)": -5.2}, {"member": "Si", "r²SCAN": -6.0, "LDA": -6.5, "PBE0": -5.9, "ωB97M-V": -5.9, "Hartree–Fock": -5.3, "MP2": -6.1, "CCSD(T)": -5.9}, {"member": "P", "r²SCAN": -5.4, "LDA": -6.0, "PBE0": -5.3, "ωB97M-V": -5.3, "Hartree–Fock": -4.7, "MP2": -5.4, "CCSD(T)": -5.3}, {"member": "S", "r²SCAN": -4.9, "LDA": -5.5, "PBE0": -4.9, "ωB97M-V": -4.9, "Hartree–Fock": -4.2, "MP2": -5.0, "CCSD(T)": -4.9}, {"member": "Cl", "r²SCAN": -3.5, "LDA": -4.0, "PBE0": -3.4, "ωB97M-V": -3.3, "Hartree–Fock": -2.7, "MP2": -3.5, "CCSD(T)": -3.3}, {"member": "Ar", "r²SCAN": -1.2, "LDA": -1.8, "PBE0": -1.1, "ωB97M-V": -1.0, "Hartree–Fock": -0.3, "MP2": -1.1, "CCSD(T)": -1.0}, {"member": "K", "r²SCAN": -1.0, "LDA": -1.5, "PBE0": -0.8, "ωB97M-V": -0.7, "Hartree–Fock": 0.3, "MP2": -0.7, "CCSD(T)": -0.6}, {"member": "Ca", "r²SCAN": -1.7, "LDA": -2.3, "PBE0": -1.5, "ωB97M-V": -1.4, "Hartree–Fock": -0.2, "MP2": -1.4, "CCSD(T)": -1.1}, {"member": "Ti", "r²SCAN": -4.1, "LDA": -4.8, "PBE0": -4.0, "ωB97M-V": -3.9, "Hartree–Fock": -2.6, "MP2": -4.0, "CCSD(T)": -3.8}, {"member": "V", "r²SCAN": -5.0, "LDA": -5.7, "PBE0": -4.9, "ωB97M-V": -4.9, "Hartree–Fock": -3.6, "MP2": -4.8, "CCSD(T)": -4.7}, {"member": "Cr", "r²SCAN": -5.6, "LDA": -6.4, "PBE0": -5.5, "ωB97M-V": -5.5, "Hartree–Fock": -4.0, "MP2": -6.1, "CCSD(T)": -5.5}, {"member": "Mn", "r²SCAN": -6.6, "LDA": -7.3, "PBE0": -6.4, "ωB97M-V": -6.3, "Hartree–Fock": -4.6, "MP2": -6.4, "CCSD(T)": -6.0}, {"member": "Fe", "r²SCAN": -7.6, "LDA": -8.2, "PBE0": -7.4, "ωB97M-V": -7.3, "Hartree–Fock": -6.0, "MP2": -7.5, "CCSD(T)": -7.3}, {"member": "Co", "r²SCAN": -8.3, "LDA": -8.8, "PBE0": -8.1, "ωB97M-V": -8.0, "Hartree–Fock": -7.1, "MP2": -8.2, "CCSD(T)": -8.0}, {"member": "Ni", "r²SCAN": -8.8, "LDA": -9.2, "PBE0": -8.7, "ωB97M-V": -8.6, "Hartree–Fock": -8.0, "MP2": -8.9, "CCSD(T)": -8.7}, {"member": "Cu", "r²SCAN": -9.0, "LDA": -9.2, "PBE0": -8.8, "ωB97M-V": -8.7, "Hartree–Fock": -8.6, "MP2": -8.9, "CCSD(T)": -8.9}, {"member": "Zn", "r²SCAN": -8.6, "LDA": -8.8, "PBE0": -8.5, "ωB97M-V": -8.4, "Hartree–Fock": -8.3, "MP2": -8.6, "CCSD(T)": -8.6}, {"member": "Ga", "r²SCAN": -8.9, "LDA": -9.2, "PBE0": -8.8, "ωB97M-V": -8.7, "Hartree–Fock": -8.5, "MP2": -9.0, "CCSD(T)": -8.9}, {"member": "Ge", "r²SCAN": -9.4, "LDA": -9.7, "PBE0": -9.2, "ωB97M-V": -9.2, "Hartree–Fock": -8.8, "MP2": -9.5, "CCSD(T)": -9.3}, {"member": "As", "r²SCAN": -8.6, "LDA": -9.0, "PBE0": -8.5, "ωB97M-V": -8.5, "Hartree–Fock": -8.0, "MP2": -8.7, "CCSD(T)": -8.6}, {"member": "Se", "r²SCAN": -7.9, "LDA": -8.4, "PBE0": -7.8, "ωB97M-V": -7.8, "Hartree–Fock": -7.3, "MP2": -8.1, "CCSD(T)": -7.9}, {"member": "Br", "r²SCAN": -6.4, "LDA": -6.8, "PBE0": -6.3, "ωB97M-V": -6.2, "Hartree–Fock": -5.7, "MP2": -6.5, "CCSD(T)": -6.3}, {"member": "Kr", "r²SCAN": -4.1, "LDA": -4.6, "PBE0": -4.0, "ωB97M-V": -3.9, "Hartree–Fock": -3.4, "MP2": -4.0, "CCSD(T)": -3.9}, {"member": "Rb", "r²SCAN": -3.4, "LDA": -3.9, "PBE0": -3.3, "ωB97M-V": -3.2, "Hartree–Fock": -2.4, "MP2": -3.2, "CCSD(T)": -3.1}, {"member": "Sr", "r²SCAN": -3.4, "LDA": -3.8, "PBE0": -3.3, "ωB97M-V": -3.1, "Hartree–Fock": -2.3, "MP2": -3.3, "CCSD(T)": -3.0}, {"member": "Y", "r²SCAN": -3.8, "LDA": -4.3, "PBE0": -3.7, "ωB97M-V": -3.6, "Hartree–Fock": -2.8, "MP2": -3.8, "CCSD(T)": -3.5}, {"member": "Zr", "r²SCAN": -4.3, "LDA": -4.9, "PBE0": -4.3, "ωB97M-V": -4.2, "Hartree–Fock": -3.3, "MP2": -4.4, "CCSD(T)": -4.1}, {"member": "Nb", "r²SCAN": -4.6, "LDA": -5.3, "PBE0": -4.6, "ωB97M-V": -4.6, "Hartree–Fock": -3.6, "MP2": -4.9, "CCSD(T)": -4.6}, {"member": "Mo", "r²SCAN": -4.9, "LDA": -5.6, "PBE0": -4.9, "ωB97M-V": -4.9, "Hartree–Fock": -3.6, "MP2": -5.2, "CCSD(T)": -4.9}, {"member": "Tc", "r²SCAN": -5.5, "LDA": -6.2, "PBE0": -5.5, "ωB97M-V": -5.4, "Hartree–Fock": -4.2, "MP2": -5.7, "CCSD(T)": -5.4}, {"member": "Ru", "r²SCAN": -5.7, "LDA": -6.4, "PBE0": -5.7, "ωB97M-V": -5.6, "Hartree–Fock": -4.6, "MP2": -5.9, "CCSD(T)": -5.7}, {"member": "Rh", "r²SCAN": -5.7, "LDA": -6.3, "PBE0": -5.6, "ωB97M-V": -5.5, "Hartree–Fock": -4.7, "MP2": -5.9, "CCSD(T)": -5.6}, {"member": "Pd", "r²SCAN": -5.4, "LDA": -5.8, "PBE0": -5.3, "ωB97M-V": -5.2, "Hartree–Fock": -4.8, "MP2": -5.5, "CCSD(T)": -5.3}, {"member": "Ag", "r²SCAN": -5.0, "LDA": -5.4, "PBE0": -4.9, "ωB97M-V": -4.8, "Hartree–Fock": -4.5, "MP2": -5.1, "CCSD(T)": -4.9}, {"member": "Cd", "r²SCAN": -4.5, "LDA": -4.8, "PBE0": -4.4, "ωB97M-V": -4.3, "Hartree–Fock": -4.0, "MP2": -4.6, "CCSD(T)": -4.4}, {"member": "In", "r²SCAN": -4.8, "LDA": -5.2, "PBE0": -4.7, "ωB97M-V": -4.6, "Hartree–Fock": -4.1, "MP2": -4.8, "CCSD(T)": -4.7}, {"member": "Sn", "r²SCAN": -5.2, "LDA": -5.6, "PBE0": -5.1, "ωB97M-V": -5.0, "Hartree–Fock": -4.5, "MP2": -5.3, "CCSD(T)": -5.1}, {"member": "Sb", "r²SCAN": -4.6, "LDA": -5.1, "PBE0": -4.5, "ωB97M-V": -4.5, "Hartree–Fock": -3.9, "MP2": -4.7, "CCSD(T)": -4.5}, {"member": "I", "r²SCAN": -2.9, "LDA": -3.4, "PBE0": -2.9, "ωB97M-V": -2.8, "Hartree–Fock": -2.2, "MP2": -3.0, "CCSD(T)": -2.8}, {"member": "Xe", "r²SCAN": -1.2, "LDA": -1.7, "PBE0": -1.2, "ωB97M-V": -1.0, "Hartree–Fock": -0.4, "MP2": -1.2, "CCSD(T)": -1.1}, {"member": "Cs", "r²SCAN": -0.9, "LDA": -1.5, "PBE0": -0.9, "ωB97M-V": -0.7, "Hartree–Fock": 0.1, "MP2": -0.9, "CCSD(T)": -0.7}, {"member": "Ba", "r²SCAN": -1.4, "LDA": -1.9, "PBE0": -1.2, "ωB97M-V": -1.1, "Hartree–Fock": -0.2, "MP2": -1.1, "CCSD(T)": -0.9}, {"member": "La", "r²SCAN": -2.1, "LDA": -2.6, "PBE0": -1.9, "ωB97M-V": -1.8, "Hartree–Fock": -0.6, "MP2": -1.7, "CCSD(T)": -1.5}, {"member": "Lu", "r²SCAN": -8.7, "LDA": -9.1, "PBE0": -8.6, "ωB97M-V": -8.5, "Hartree–Fock": -8.0, "MP2": -8.8, "CCSD(T)": -8.6}, {"member": "Hf", "r²SCAN": -8.8, "LDA": -9.2, "PBE0": -8.7, "ωB97M-V": -8.5, "Hartree–Fock": -8.0, "MP2": -8.9, "CCSD(T)": -8.6}, {"member": "Ta", "r²SCAN": -9.0, "LDA": -9.4, "PBE0": -8.8, "ωB97M-V": -8.7, "Hartree–Fock": -8.1, "MP2": -9.1, "CCSD(T)": -8.8}, {"member": "W", "r²SCAN": -8.7, "LDA": -9.3, "PBE0": -8.7, "ωB97M-V": -8.6, "Hartree–Fock": -7.7, "MP2": -8.9, "CCSD(T)": -8.7}, {"member": "Re", "r²SCAN": -8.8, "LDA": -9.3, "PBE0": -8.7, "ωB97M-V": -8.6, "Hartree–Fock": -7.7, "MP2": -8.9, "CCSD(T)": -8.7}, {"member": "Os", "r²SCAN": -9.0, "LDA": -9.5, "PBE0": -8.9, "ωB97M-V": -8.8, "Hartree–Fock": -7.9, "MP2": -9.2, "CCSD(T)": -8.9}, {"member": "Ir", "r²SCAN": -8.7, "LDA": -9.2, "PBE0": -8.6, "ωB97M-V": -8.5, "Hartree–Fock": -7.8, "MP2": -8.6, "CCSD(T)": -8.4}, {"member": "Pt", "r²SCAN": -8.2, "LDA": -8.7, "PBE0": -8.1, "ωB97M-V": -8.0, "Hartree–Fock": -7.5, "MP2": -8.2, "CCSD(T)": -8.0}, {"member": "Au", "r²SCAN": -7.4, "LDA": -7.8, "PBE0": -7.3, "ωB97M-V": -7.2, "Hartree–Fock": -6.9, "MP2": -7.3, "CCSD(T)": -7.2}, {"member": "Hg", "r²SCAN": -6.5, "LDA": -6.8, "PBE0": -6.4, "ωB97M-V": -6.3, "Hartree–Fock": -6.0, "MP2": -6.5, "CCSD(T)": -6.3}, {"member": "Tl", "r²SCAN": -6.4, "LDA": -6.8, "PBE0": -6.4, "ωB97M-V": -6.3, "Hartree–Fock": -5.9, "MP2": -6.5, "CCSD(T)": -6.3}, {"member": "Pb", "r²SCAN": -6.5, "LDA": -7.0, "PBE0": -6.5, "ωB97M-V": -6.4, "Hartree–Fock": -5.9, "MP2": -6.6, "CCSD(T)": -6.5}, {"member": "Bi", "r²SCAN": -5.8, "LDA": -6.3, "PBE0": -5.8, "ωB97M-V": -5.7, "Hartree–Fock": -5.2, "MP2": -5.9, "CCSD(T)": -5.8}], "agreement": {"margin": 0.5, "all methods but Hartree–Fock": {"on_each_member's_sign": {"agree": 68, "disagree": 0}, "on_each_pair's_order": {"agree": 1864, "disagree": 0, "too_close_to_tell": 414}}, "all methods": {"on_each_member's_sign": {"agree": 62, "disagree": 0, "too_close_to_tell": 6}, "on_each_pair's_order": {"agree": 1783, "disagree": 10, "too_close_to_tell": 485}}, "LDA against r²SCAN": {"on_each_member's_sign": {"agree": 68, "disagree": 0}, "on_each_pair's_order": {"agree": 1891, "disagree": 0, "too_close_to_tell": 387}, "mean_difference": -0.493, "mean_absolute_difference_as_percent_of_the_mean_size": 8.5, "mean_absolute_difference_in_changes_between_members_as_percent_of_their_mean_size": 5.6}, "PBE0 against r²SCAN": {"on_each_member's_sign": {"agree": 68, "disagree": 0}, "on_each_pair's_order": {"agree": 1927, "disagree": 0, "too_close_to_tell": 351}, "mean_difference": 0.0882, "mean_absolute_difference_as_percent_of_the_mean_size": 1.5, "mean_absolute_difference_in_changes_between_members_as_percent_of_their_mean_size": 2.4}, "ωB97M-V against r²SCAN": {"on_each_member's_sign": {"agree": 68, "disagree": 0}, "on_each_pair's_order": {"agree": 1921, "disagree": 0, "too_close_to_tell": 357}, "mean_difference": 0.171, "mean_absolute_difference_as_percent_of_the_mean_size": 2.9, "mean_absolute_difference_in_changes_between_members_as_percent_of_their_mean_size": 3.3}, "MP2 against r²SCAN": {"on_each_member's_sign": {"agree": 68, "disagree": 0}, "on_each_pair's_order": {"agree": 1908, "disagree": 0, "too_close_to_tell": 370}, "mean_difference": -0.0176, "mean_absolute_difference_as_percent_of_the_mean_size": 2.0, "mean_absolute_difference_in_changes_between_members_as_percent_of_their_mean_size": 6.2}, "CCSD(T) against r²SCAN": {"on_each_member's_sign": {"agree": 68, "disagree": 0}, "on_each_pair's_order": {"agree": 1915, "disagree": 0, "too_close_to_tell": 363}, "mean_difference": 0.157, "mean_absolute_difference_as_percent_of_the_mean_size": 2.8, "mean_absolute_difference_in_changes_between_members_as_percent_of_their_mean_size": 5.6}, "Hartree–Fock against r²SCAN": {"on_each_member's_sign": {"agree": 62, "disagree": 0, "too_close_to_tell": 6}, "on_each_pair's_order": {"agree": 1834, "disagree": 3, "too_close_to_tell": 441}, "mean_difference": 0.849, "mean_absolute_difference_as_percent_of_the_mean_size": 14.6, "mean_absolute_difference_in_changes_between_members_as_percent_of_their_mean_size": 15.0}}}, {"quantity": "the closest approach at 1000 eV, in Å", "methods_and_checks": [{"for": ["H", "He", "Li", "Be", "B", "C", "N", "O", "F", "Ne", "Na", "Mg", "Al", "Si", "P", "S", "Cl", "Ar", "K", "Ca", "Ti", "V", "Cr", "Mn", "Fe", "Co", "Ni", "Cu", "Zn", "Ga", "Ge", "As", "Se", "Br", "Kr", "Rb", "Sr", "Y", "Zr", "Nb", "Mo", "Ru", "Rh", "Pd", "Ag", "Cd", "In", "Sn", "Sb", "I", "Xe", "Cs", "Ba", "La", "Lu", "Hf", "Ta", "W", "Re", "Os", "Ir", "Pt", "Au", "Hg", "Tl", "Pb", "Bi"], "about": "All-electron calculations in PySCF, spin-unrestricted, with scalar relativity (spin-free X2C), Gaussian nuclei, density fitting and no spin–orbit coupling. The basis is Dyall's uncontracted all-electron triple-zeta one, to which we added even-tempered diffuse functions, and d and f functions in its gaps. It has no counterpoise correction. Of the functionals, r²SCAN is the main one, and only ωB97M-V has a term for dispersion. At each distance r²SCAN searched the spins and the numbers of filled σ, π, δ and φ orbitals, in the like double-zeta basis, with real orbitals and the symmetry C2v. It moved one electron at a time, tried the neighbouring distances' configurations and orbitals, and tried opposite spins on the two atoms. The other methods ranked up to twelve of its configurations within 2 eV of its lowest, in that basis. Its own lowest few and each of theirs were then run in the triple-zeta basis, where each method gives its lowest. They all start from r²SCAN's orbitals, so they can miss a state that it puts higher or lacks, as where Hartree–Fock would part the two spins further, or slide into another of the same symmetry. No solution's stability was tested, so one may be a saddle point, and too high. For each free atom, up to eight within 2 eV were run in every method. A d-block atom was also run from every high-spin filling of its s and d orbitals, and of their hybrids. Under about 100 eV, Hartree–Fock then made a like search of its own for the pair, and gives the lower of its two results. MP2 and CCSD(T) weren't run on that search's states. The turning point of a head-on collision with that energy in the centre-of-mass frame, by interpolating each method's energies. MP2 and CCSD(T) freeze the inner shells of heavy pairs. Hartree–Fock has no correlation, so it's also tallied apart. Pairs of noble gases missed our check against 26 curves of 14 pairs, which were fitted to the scattering of fast beams between 1954 and 1974, and mostly come from one review (Leonas, Sov. Phys. Usp. 15, 266 (1973)). At the middles of those curves, from 0.4 to 78 eV, r²SCAN's closest approach is off by a mean 5.4% (the mark was 5%, the signed mean is +3.7% and the worst 13%), CCSD(T)'s by 5.4% and the ZBL formula's by 9.7%. In its changes between pairs, of a mean 0.61 Å, r²SCAN is off by 21% (the mark was a third), with the right sign in 219 of the 222 over 0.1 Å. Other pairs are unchecked."}, {"for": ["Tc"], "about": "All-electron calculations in PySCF, spin-unrestricted, with scalar relativity (spin-free X2C), Gaussian nuclei, density fitting and no spin–orbit coupling. The basis is Dyall's uncontracted all-electron triple-zeta one, to which we added even-tempered diffuse functions, and d and f functions in its gaps. It has no counterpoise correction. Of the functionals, r²SCAN is the main one, and only ωB97M-V has a term for dispersion. At each distance r²SCAN searched the spins and the numbers of filled σ, π, δ and φ orbitals, in the like double-zeta basis, with real orbitals and the symmetry C2v. It moved one electron at a time, tried the neighbouring distances' configurations and orbitals, and tried opposite spins on the two atoms. The other methods ranked up to twelve of its configurations within 2 eV of its lowest, in that basis. Its own lowest few and each of theirs were then run in the triple-zeta basis, where each method gives its lowest. They all start from r²SCAN's orbitals, so they can miss a state that it puts higher or lacks, as where Hartree–Fock would part the two spins further, or slide into another of the same symmetry. No solution's stability was tested, so one may be a saddle point, and too high. For each free atom, up to eight within 2 eV were run in every method. A d-block atom was also run from every high-spin filling of its s and d orbitals, and of their hybrids. Under about 100 eV, Hartree–Fock then made a like search of its own for the pair, and gives the lower of its two results. MP2 and CCSD(T) weren't run on that search's states. Since r²SCAN doesn't keep Tc's d⁵s², every method, with MP2 and CCSD(T), was also run under about 15 eV from the free atoms' Hartree–Fock orbitals, with Tc in that state and any spins opposed, and gives its lowest result. The turning point of a head-on collision with that energy in the centre-of-mass frame, by interpolating each method's energies. MP2 and CCSD(T) freeze the inner shells of heavy pairs. Hartree–Fock has no correlation, so it's also tallied apart. Pairs of noble gases missed our check against 26 curves of 14 pairs, which were fitted to the scattering of fast beams between 1954 and 1974, and mostly come from one review (Leonas, Sov. Phys. Usp. 15, 266 (1973)). At the middles of those curves, from 0.4 to 78 eV, r²SCAN's closest approach is off by a mean 5.4% (the mark was 5%, the signed mean is +3.7% and the worst 13%), CCSD(T)'s by 5.4% and the ZBL formula's by 9.7%. In its changes between pairs, of a mean 0.61 Å, r²SCAN is off by 21% (the mark was a third), with the right sign in 219 of the 222 over 0.1 Å. Other pairs are unchecked."}], "members": [{"member": "H", "r²SCAN": 0.165, "LDA": 0.165, "PBE0": 0.165, "ωB97M-V": 0.165, "Hartree–Fock": 0.165, "MP2": 0.165, "CCSD(T)": 0.165}, {"member": "He", "r²SCAN": 0.229, "LDA": 0.229, "PBE0": 0.229, "ωB97M-V": 0.229, "Hartree–Fock": 0.229, "MP2": 0.229, "CCSD(T)": 0.229}, {"member": "Li", "r²SCAN": 0.272, "LDA": 0.272, "PBE0": 0.272, "ωB97M-V": 0.272, "Hartree–Fock": 0.272, "MP2": 0.272, "CCSD(T)": 0.272}, {"member": "Be", "r²SCAN": 0.307, "LDA": 0.306, "PBE0": 0.307, "ωB97M-V": 0.307, "Hartree–Fock": 0.307, "MP2": 0.307, "CCSD(T)": 0.307}, {"member": "B", "r²SCAN": 0.339, "LDA": 0.338, "PBE0": 0.339, "ωB97M-V": 0.339, "Hartree–Fock": 0.339, "MP2": 0.339, "CCSD(T)": 0.339}, {"member": "C", "r²SCAN": 0.365, "LDA": 0.365, "PBE0": 0.366, "ωB97M-V": 0.366, "Hartree–Fock": 0.366, "MP2": 0.366, "CCSD(T)": 0.366}, {"member": "N", "r²SCAN": 0.384, "LDA": 0.383, "PBE0": 0.384, "ωB97M-V": 0.384, "Hartree–Fock": 0.384, "MP2": 0.384, "CCSD(T)": 0.384}, {"member": "O", "r²SCAN": 0.398, "LDA": 0.398, "PBE0": 0.398, "ωB97M-V": 0.398, "Hartree–Fock": 0.399, "MP2": 0.398, "CCSD(T)": 0.398}, {"member": "F", "r²SCAN": 0.414, "LDA": 0.413, "PBE0": 0.413, "ωB97M-V": 0.414, "Hartree–Fock": 0.414, "MP2": 0.414, "CCSD(T)": 0.414}, {"member": "Ne", "r²SCAN": 0.429, "LDA": 0.429, "PBE0": 0.429, "ωB97M-V": 0.43, "Hartree–Fock": 0.43, "MP2": 0.43, "CCSD(T)": 0.43}, {"member": "Na", "r²SCAN": 0.443, "LDA": 0.442, "PBE0": 0.443, "ωB97M-V": 0.444, "Hartree–Fock": 0.444, "MP2": 0.444, "CCSD(T)": 0.444}, {"member": "Mg", "r²SCAN": 0.456, "LDA": 0.455, "PBE0": 0.455, "ωB97M-V": 0.456, "Hartree–Fock": 0.456, "MP2": 0.456, "CCSD(T)": 0.456}, {"member": "Al", "r²SCAN": 0.468, "LDA": 0.466, "PBE0": 0.467, "ωB97M-V": 0.468, "Hartree–Fock": 0.468, "MP2": 0.468, "CCSD(T)": 0.468}, {"member": "Si", "r²SCAN": 0.479, "LDA": 0.478, "PBE0": 0.479, "ωB97M-V": 0.48, "Hartree–Fock": 0.48, "MP2": 0.48, "CCSD(T)": 0.48}, {"member": "P", "r²SCAN": 0.491, "LDA": 0.49, "PBE0": 0.491, "ωB97M-V": 0.492, "Hartree–Fock": 0.492, "MP2": 0.492, "CCSD(T)": 0.492}, {"member": "S", "r²SCAN": 0.502, "LDA": 0.501, "PBE0": 0.502, "ωB97M-V": 0.502, "Hartree–Fock": 0.503, "MP2": 0.502, "CCSD(T)": 0.502}, {"member": "Cl", "r²SCAN": 0.511, "LDA": 0.51, "PBE0": 0.511, "ωB97M-V": 0.511, "Hartree–Fock": 0.512, "MP2": 0.512, "CCSD(T)": 0.512}, {"member": "Ar", "r²SCAN": 0.518, "LDA": 0.517, "PBE0": 0.518, "ωB97M-V": 0.519, "Hartree–Fock": 0.519, "MP2": 0.519, "CCSD(T)": 0.519}, {"member": "K", "r²SCAN": 0.523, "LDA": 0.522, "PBE0": 0.523, "ωB97M-V": 0.523, "Hartree–Fock": 0.523, "MP2": 0.523, "CCSD(T)": 0.523}, {"member": "Ca", "r²SCAN": 0.525, "LDA": 0.525, "PBE0": 0.525, "ωB97M-V": 0.526, "Hartree–Fock": 0.526, "MP2": 0.526, "CCSD(T)": 0.526}, {"member": "Ti", "r²SCAN": 0.53, "LDA": 0.529, "PBE0": 0.53, "ωB97M-V": 0.53, "Hartree–Fock": 0.531, "MP2": 0.53, "CCSD(T)": 0.53}, {"member": "V", "r²SCAN": 0.532, "LDA": 0.531, "PBE0": 0.532, "ωB97M-V": 0.532, "Hartree–Fock": 0.533, "MP2": 0.532, "CCSD(T)": 0.532}, {"member": "Cr", "r²SCAN": 0.535, "LDA": 0.534, "PBE0": 0.535, "ωB97M-V": 0.535, "Hartree–Fock": 0.535, "MP2": 0.535, "CCSD(T)": 0.535}, {"member": "Mn", "r²SCAN": 0.538, "LDA": 0.537, "PBE0": 0.538, "ωB97M-V": 0.538, "Hartree–Fock": 0.538}, {"member": "Fe", "r²SCAN": 0.541, "LDA": 0.54, "PBE0": 0.541, "ωB97M-V": 0.541, "Hartree–Fock": 0.542}, {"member": "Co", "r²SCAN": 0.547, "LDA": 0.546, "PBE0": 0.547, "ωB97M-V": 0.547, "Hartree–Fock": 0.548}, {"member": "Ni", "r²SCAN": 0.554, "LDA": 0.553, "PBE0": 0.554, "ωB97M-V": 0.554, "Hartree–Fock": 0.554}, {"member": "Cu", "r²SCAN": 0.562, "LDA": 0.561, "PBE0": 0.562, "ωB97M-V": 0.562, "Hartree–Fock": 0.562, "MP2": 0.562, "CCSD(T)": 0.562}, {"member": "Zn", "r²SCAN": 0.568, "LDA": 0.568, "PBE0": 0.569, "ωB97M-V": 0.569, "Hartree–Fock": 0.569}, {"member": "Ga", "r²SCAN": 0.575, "LDA": 0.574, "PBE0": 0.575, "ωB97M-V": 0.575, "Hartree–Fock": 0.575}, {"member": "Ge", "r²SCAN": 0.581, "LDA": 0.58, "PBE0": 0.581, "ωB97M-V": 0.581, "Hartree–Fock": 0.582}, {"member": "As", "r²SCAN": 0.588, "LDA": 0.587, "PBE0": 0.588, "ωB97M-V": 0.588, "Hartree–Fock": 0.589}, {"member": "Se", "r²SCAN": 0.595, "LDA": 0.594, "PBE0": 0.595, "ωB97M-V": 0.595, "Hartree–Fock": 0.596}, {"member": "Br", "r²SCAN": 0.602, "LDA": 0.601, "PBE0": 0.602, "ωB97M-V": 0.603, "Hartree–Fock": 0.603, "MP2": 0.603, "CCSD(T)": 0.603}, {"member": "Kr", "r²SCAN": 0.609, "LDA": 0.608, "PBE0": 0.609, "ωB97M-V": 0.609, "Hartree–Fock": 0.61, "MP2": 0.61, "CCSD(T)": 0.61}, {"member": "Rb", "r²SCAN": 0.612, "LDA": 0.611, "PBE0": 0.612, "ωB97M-V": 0.612, "Hartree–Fock": 0.613, "MP2": 0.612, "CCSD(T)": 0.612}, {"member": "Sr", "r²SCAN": 0.613, "LDA": 0.612, "PBE0": 0.613, "ωB97M-V": 0.614, "Hartree–Fock": 0.614, "MP2": 0.614, "CCSD(T)": 0.614}, {"member": "Y", "r²SCAN": 0.614, "LDA": 0.613, "PBE0": 0.614, "ωB97M-V": 0.614, "Hartree–Fock": 0.615, "MP2": 0.614, "CCSD(T)": 0.614}, {"member": "Zr", "r²SCAN": 0.615, "LDA": 0.614, "PBE0": 0.615, "ωB97M-V": 0.615, "Hartree–Fock": 0.616, "MP2": 0.615, "CCSD(T)": 0.615}, {"member": "Nb", "r²SCAN": 0.616, "LDA": 0.615, "PBE0": 0.615, "ωB97M-V": 0.616, "Hartree–Fock": 0.616, "MP2": 0.615, "CCSD(T)": 0.616}, {"member": "Mo", "r²SCAN": 0.617, "LDA": 0.615, "PBE0": 0.616, "ωB97M-V": 0.617, "Hartree–Fock": 0.617, "MP2": 0.616, "CCSD(T)": 0.616}, {"member": "Tc", "r²SCAN": 0.618, "LDA": 0.617, "PBE0": 0.618, "ωB97M-V": 0.618, "Hartree–Fock": 0.619, "MP2": 0.618, "CCSD(T)": 0.618}, {"member": "Ru", "r²SCAN": 0.62, "LDA": 0.619, "PBE0": 0.62, "ωB97M-V": 0.62, "Hartree–Fock": 0.62}, {"member": "Rh", "r²SCAN": 0.623, "LDA": 0.622, "PBE0": 0.623, "ωB97M-V": 0.623, "Hartree–Fock": 0.623}, {"member": "Pd", "r²SCAN": 0.627, "LDA": 0.626, "PBE0": 0.627, "ωB97M-V": 0.627, "Hartree–Fock": 0.627}, {"member": "Ag", "r²SCAN": 0.631, "LDA": 0.63, "PBE0": 0.631, "ωB97M-V": 0.632, "Hartree–Fock": 0.632}, {"member": "Cd", "r²SCAN": 0.636, "LDA": 0.635, "PBE0": 0.636, "ωB97M-V": 0.636, "Hartree–Fock": 0.637}, {"member": "In", "r²SCAN": 0.641, "LDA": 0.64, "PBE0": 0.641, "ωB97M-V": 0.642, "Hartree–Fock": 0.642}, {"member": "Sn", "r²SCAN": 0.647, "LDA": 0.646, "PBE0": 0.647, "ωB97M-V": 0.647, "Hartree–Fock": 0.648}, {"member": "Sb", "r²SCAN": 0.652, "LDA": 0.651, "PBE0": 0.652, "ωB97M-V": 0.652, "Hartree–Fock": 0.654}, {"member": "I", "r²SCAN": 0.66, "LDA": 0.659, "PBE0": 0.66, "ωB97M-V": 0.661, "Hartree–Fock": 0.662}, {"member": "Xe", "r²SCAN": 0.664, "LDA": 0.663, "PBE0": 0.664, "ωB97M-V": 0.665, "Hartree–Fock": 0.666}, {"member": "Cs", "r²SCAN": 0.666, "LDA": 0.665, "PBE0": 0.666, "ωB97M-V": 0.667, "Hartree–Fock": 0.668}, {"member": "Ba", "r²SCAN": 0.667, "LDA": 0.666, "PBE0": 0.667, "ωB97M-V": 0.668, "Hartree–Fock": 0.669, "MP2": 0.669, "CCSD(T)": 0.669}, {"member": "La", "r²SCAN": 0.666, "LDA": 0.665, "PBE0": 0.666, "ωB97M-V": 0.667, "Hartree–Fock": 0.669, "MP2": 0.668, "CCSD(T)": 0.668}, {"member": "Lu", "r²SCAN": 0.66, "LDA": 0.659, "PBE0": 0.66, "ωB97M-V": 0.66, "Hartree–Fock": 0.66}, {"member": "Hf", "r²SCAN": 0.661, "LDA": 0.66, "PBE0": 0.661, "ωB97M-V": 0.662, "Hartree–Fock": 0.662}, {"member": "Ta", "r²SCAN": 0.662, "LDA": 0.662, "PBE0": 0.662, "ωB97M-V": 0.663, "Hartree–Fock": 0.663}, {"member": "W", "r²SCAN": 0.664, "LDA": 0.663, "PBE0": 0.664, "ωB97M-V": 0.664, "Hartree–Fock": 0.664}, {"member": "Re", "r²SCAN": 0.665, "LDA": 0.665, "PBE0": 0.665, "ωB97M-V": 0.666, "Hartree–Fock": 0.666}, {"member": "Os", "r²SCAN": 0.667, "LDA": 0.666, "PBE0": 0.667, "ωB97M-V": 0.668, "Hartree–Fock": 0.668}, {"member": "Ir", "r²SCAN": 0.67, "LDA": 0.669, "PBE0": 0.67, "ωB97M-V": 0.67, "Hartree–Fock": 0.671}, {"member": "Pt", "r²SCAN": 0.674, "LDA": 0.673, "PBE0": 0.674, "ωB97M-V": 0.674, "Hartree–Fock": 0.674}, {"member": "Au", "r²SCAN": 0.678, "LDA": 0.677, "PBE0": 0.678, "ωB97M-V": 0.678, "Hartree–Fock": 0.679}, {"member": "Hg", "r²SCAN": 0.683, "LDA": 0.682, "PBE0": 0.683, "ωB97M-V": 0.683, "Hartree–Fock": 0.683}, {"member": "Tl", "r²SCAN": 0.687, "LDA": 0.686, "PBE0": 0.687, "ωB97M-V": 0.688, "Hartree–Fock": 0.688}, {"member": "Pb", "r²SCAN": 0.692, "LDA": 0.691, "PBE0": 0.692, "ωB97M-V": 0.692, "Hartree–Fock": 0.693}, {"member": "Bi", "r²SCAN": 0.697, "LDA": 0.696, "PBE0": 0.697, "ωB97M-V": 0.697, "Hartree–Fock": 0.698}], "agreement": {"margin": 0.005, "all methods but Hartree–Fock": {"on_each_member's_sign": {"agree": 68, "disagree": 0}, "on_each_pair's_order": {"agree": 2176, "disagree": 0, "too_close_to_tell": 102}}, "all methods": {"on_each_member's_sign": {"agree": 68, "disagree": 0}, "on_each_pair's_order": {"agree": 2172, "disagree": 0, "too_close_to_tell": 106}}, "LDA against r²SCAN": {"on_each_member's_sign": {"agree": 68, "disagree": 0}, "on_each_pair's_order": {"agree": 2180, "disagree": 0, "too_close_to_tell": 98}, "mean_difference": -0.000882, "mean_absolute_difference_as_percent_of_the_mean_size": 0.2, "mean_absolute_difference_in_changes_between_members_as_percent_of_their_mean_size": 0.2}, "PBE0 against r²SCAN": {"on_each_member's_sign": {"agree": 68, "disagree": 0}, "on_each_pair's_order": {"agree": 2180, "disagree": 0, "too_close_to_tell": 98}, "mean_difference": -4.41e-05, "mean_absolute_difference_as_percent_of_the_mean_size": 0.0, "mean_absolute_difference_in_changes_between_members_as_percent_of_their_mean_size": 0.2}, "ωB97M-V against r²SCAN": {"on_each_member's_sign": {"agree": 68, "disagree": 0}, "on_each_pair's_order": {"agree": 2178, "disagree": 0, "too_close_to_tell": 100}, "mean_difference": 0.000324, "mean_absolute_difference_as_percent_of_the_mean_size": 0.1, "mean_absolute_difference_in_changes_between_members_as_percent_of_their_mean_size": 0.4}, "MP2 against r²SCAN": {"on_each_member's_sign": {"agree": 35, "disagree": 0}, "on_each_pair's_order": {"agree": 563, "disagree": 0, "too_close_to_tell": 32}, "mean_difference": 0.000371, "mean_absolute_difference_as_percent_of_the_mean_size": 0.1, "mean_absolute_difference_in_changes_between_members_as_percent_of_their_mean_size": 0.5}, "CCSD(T) against r²SCAN": {"on_each_member's_sign": {"agree": 35, "disagree": 0}, "on_each_pair's_order": {"agree": 564, "disagree": 0, "too_close_to_tell": 31}, "mean_difference": 0.0004, "mean_absolute_difference_as_percent_of_the_mean_size": 0.1, "mean_absolute_difference_in_changes_between_members_as_percent_of_their_mean_size": 0.5}, "Hartree–Fock against r²SCAN": {"on_each_member's_sign": {"agree": 68, "disagree": 0}, "on_each_pair's_order": {"agree": 2175, "disagree": 0, "too_close_to_tell": 103}, "mean_difference": 0.00075, "mean_absolute_difference_as_percent_of_the_mean_size": 0.1, "mean_absolute_difference_in_changes_between_members_as_percent_of_their_mean_size": 0.5}}}]}